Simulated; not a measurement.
{"formula": "Mn13Al4Sb2Si2O28", "space_group": "C2/m", "property": "orbital make-up of the electronic states", "method": {"name": "r²SCAN+U (U = 1.7 eV on Mn), with Löwdin's projections of the states", "program": "our DFT code", "known_error": "In our tests on eleven compounds of Cr to Ni, VASP's U, which acts on other orbitals than our DFT code's, gave the d states 1 to 9 points more of the valence edge, in one made the lowest empty state another band's, and moved the d states' centre up by up to 0.4 eV and the anion's p down by up to 0.6 in the five where those were compared, while another choice of orbitals often changes a share by 10 to 60% of itself."}, "notes": ["Our DFT code projects the states on free atoms' orbitals, made orthogonal by Löwdin's method, and our own script averages over energy, so counts and shares are approximate.", "A shell's centre is the mean energy of the middle 80% of its filled states, over all its element's atoms, and its marks are the means around their 10% and 90% points. Its count includes its share of the bonds, so a formally empty shell has one too.", "What a shell has below the lowest energy that is counted, as in the 2s bands of N, O and F, is left out, so its count can be short.", "Energies are from the valence-band top, and states are counted down to −12 eV, or −17 for Sb 5s. A shell may have gaps between its marks, so its centre is a mean and needn't be a level. Weight in a distant band can pull a mark far out, and the centre too.", "The U lowers the filled states of the shell that it acts on and raises the empty ones, so these figures depend on its size.", "The shares of the highest filled and the lowest empty state are means over any states that are degenerate with them. Those within 0.3 eV can differ, since a flatter band nearby can outweigh that state.", "These states are calculated without spin–orbit coupling, which would split Sb 5p.", "The remaining notes are on the crystal's structure and ground state.", "In our tests on oxides of divalent Mn or Ni, the gap in r²SCAN with a U was mostly too narrow, by up to 1.8 eV.", "r²SCAN+U can choose the wrong magnetic order, or give one to a crystal that really has none."], "caution": "Some of these results are doubtful; see the notes after them.", "structure": {"cell": {"a": 5.576, "b": 22.897, "c": 9.106, "beta": 100.77}, "sites": [["Mn", "2a", 0, 0, 0], ["Mn", "4g", 0, 0.2873, 0], ["Mn", "4g", 0, 0.4273, 0], ["Mn", "8j", 0.2166, 0.1455, 0.6435], ["Mn", "8j", 0.2229, 0.4297, 0.6515], ["Al", "8j", 0.2366, 0.2849, 0.6814], ["Sb", "4g", 0, 0.1411, 0], ["Si", "4i", 0.2361, 0, 0.6894], ["O", "4i", 0.0589, 0, 0.3522], ["O", "4i", 0.3129, 0, 0.8717], ["O", "8j", 0.0826, 0.2748, 0.3533], ["O", "8j", 0.1537, 0.4413, 0.3791], ["O", "8j", 0.1692, 0.1516, 0.3997], ["O", "8j", 0.1883, 0.2072, 0.1184], ["O", "8j", 0.1936, 0.0778, 0.1151], ["O", "8j", 0.2381, 0.3547, 0.1206]], "relaxed_in": "r²SCAN+U (U = 1.7 eV on Mn)", "starting_structure": "a calculated one from the Materials Project"}, "values": {"filled_shells": {"Mn 3d": {"electrons_per_atom": 5.2, "centre_eV": -2.62, "lower_mark_eV": -5.1, "upper_mark_eV": -0.7}, "Al 3p": {"electrons_per_atom": 0.7, "centre_eV": -5.24, "lower_mark_eV": -6.5, "upper_mark_eV": -2.8}, "Sb 5s": {"electrons_per_atom": 0.7, "centre_eV": -9.32, "lower_mark_eV": -9.4, "upper_mark_eV": -7.2}, "Sb 5p": {"electrons_per_atom": 1.1, "centre_eV": -6.08, "lower_mark_eV": -6.9, "upper_mark_eV": -3.4}, "Si 3p": {"electrons_per_atom": 0.9, "centre_eV": -5.91, "lower_mark_eV": -6.6, "upper_mark_eV": -2.9}, "O 2p": {"electrons_per_atom": 5.2, "centre_eV": -4.18, "lower_mark_eV": -6.6, "upper_mark_eV": -1.7}}, "shares_within_0.3_eV_of_the_valence_band_top_percent": {"Mn 3d": 51, "O 2p": 45, "the rest": 3}, "shares_within_0.3_eV_of_the_conduction_band_bottom_percent": {"O 2p": 12, "Sb 5s": 12, "Mn 3d": 3, "Al 3p": 1, "the rest": 73}, "shares_of_the_highest_filled_state_percent": {"Mn 3d": 50, "O 2p": 47, "the rest": 3}, "shares_of_the_lowest_empty_state_percent": {"Sb 5s": 10, "O 2p": 8, "Mn 3d": 2, "the rest": 79}, "other_spins_edge_below_the_valence_band_top_eV": 0.01, "other_spins_edge_above_the_conduction_band_bottom_eV": 0.03, "top_and_bottom_have_opposite_spins": false}, "ground_state": {"method": "r²SCAN+U", "program": "our DFT code", "energy_above_hull_meV_per_atom": 0, "magnetic_order": "ferrimagnetic", "kind_of_order_is_decided_in_this_method": false}, "notes_on_the_results": {"notes": ["The rest of the states lies in shells that aren't named, such as most elements' outer s, or in no orbital, as between the atoms. At the conduction-band bottom it is so large that the named shells are a poor description. Most metals' empty p shells aren't projected on, so their neighbours' counts and shares take in part of that weight.", "The remaining notes are on the crystal's structure and ground state.", "The magnetic order is undecided, since most of the net moment is that of Mn spins, alone or in chains or layers, on which the other spins' couplings largely cancel, and no order was obtained that differs only in that these alternate."]}, "run_times": {"this_property": ["Our DFT code, r²SCAN+U single point with density of states (49 atoms, 75 k-points, 847-point k-mesh for the density of states, spin-polarised): 25 min on 16 vCPUs (AMD EPYC)."]}}